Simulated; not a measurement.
{"formula": "Ca3Ge2P4", "space_group": "P2_1/c", "property": "Seebeck coefficient against doping and temperature", "of": {"carriers": "holes"}, "method": {"name": "Boltzmann equation at a constant relaxation time, on r²SCAN's bands with spin–orbit coupling", "program": "The DFT code and BoltzTraP2 26.3.1", "known_error": "In our tests on 18 doped crystals with gaps under 1 eV in r²SCAN, it missed 76 measured coefficients by 24 μV/K in the median, and nine in ten by under 100. Our checks add no k-points between the lines that a note describes, so a value can occasionally be off by several times what they show, above all where many bands cross near an edge, as in a supercell."}, "notes": ["Each mass is that of one parabolic band with as many holes and the same conductivity or Seebeck coefficient. Those are of the holes alone, and count the undoped crystal's own among them.", "The values without an axis are for grains of all orientations side by side. In so low a symmetry the axes are the conductivity's principal ones, which are found anew at each doping and temperature.", "While one sign of carrier conducts, the coefficient depends on how the relaxation time changes with energy, and not on its length. The second set of values has scattering in proportion to the density of states, which in doped crystals missed measurements by more, nearly always falling short, and sometimes had the wrong sign.", "The highest power factor is sought among the dopings of 10¹⁷ to 10²¹ per cm³ that give the coefficient the carriers' own sign, and leave the Fermi level within 0.5 eV of the gap.", "Doping only moves the Fermi level in the static crystal's bands, which is crude at 10²¹ per cm³. Phonon drag and polarons are left out, and whether the crystal can be so doped or so heated isn't calculated."], "caution": "Some of these results are doubtful; see the notes after them.", "structure": {"cell": {"a": 7.127, "b": 17.474, "c": 7.056, "beta": 111.73}, "sites": [["Ca", "4e", 0.2157, 0.1831, 0.0117], ["Ca", "4e", 0.2571, 0.0607, 0.5115], ["Ca", "4e", 0.2622, 0.5596, 0.5043], ["Ge", "4e", 0.2092, 0.6259, 0.0303], ["Ge", "4e", 0.3187, 0.742, 0.9158], ["P", "4e", 0.0049, 0.5592, 0.7502], ["P", "4e", 0.0367, 0.6852, 0.224], ["P", "4e", 0.4905, 0.1974, 0.7731], ["P", "4e", 0.4998, 0.5661, 0.2448]], "relaxed_in": "r²SCAN", "starting_structure": "a measured one from the Crystallography Open Database"}, "values": {"net_doping_per_cm3": [1e+18, 1e+19, 1e+20, 1e+21], "seebeck_coefficient_microvolt_per_K": {"300 K": [446, 252, 88, 41], "600 K": [534, 338, 155, 68], "900 K": [499, 400, 214, 92]}, "seebeck_coefficient_with_scattering_by_density_of_states_microvolt_per_K": {"300 K": [402, 210, 53, -30], "600 K": [480, 284, 99, -30], "900 K": [486, 331, 140, -13]}, "seebeck_coefficient_by_axis_microvolt_per_K": {"best conducting": {"300 K": [443, 249, 86, 53], "600 K": [525, 328, 142, 87], "900 K": [538, 380, 190, 112]}, "second": {"300 K": [438, 243, 79, 41], "600 K": [522, 326, 145, 67], "900 K": [434, 389, 213, 91]}, "third": {"300 K": [468, 274, 106, null], "600 K": [567, 370, 187, null], "900 K": [530, 438, 242, null]}}, "conductivity_over_relaxation_time_1e18_per_ohm_m_s": {"300 K": [0.041, 0.41, 3.8, 19], "600 K": [0.037, 0.37, 3.3, 18], "900 K": [0.034, 0.3, 2.7, 16]}, "conductivity_over_relaxation_time_by_axis_1e18_per_ohm_m_s": {"best conducting": {"300 K": [0.051, 0.51, 4.6, 26], "600 K": [0.044, 0.43, 3.9, 24], "900 K": [0.036, 0.33, 2.9, 21]}, "second": {"300 K": [0.048, 0.48, 4.0, 16], "600 K": [0.04, 0.39, 3.4, 16], "900 K": [0.036, 0.3, 2.7, 14]}, "third": {"300 K": [0.025, 0.25, 2.8, null], "600 K": [0.027, 0.27, 2.8, null], "900 K": [0.029, 0.26, 2.6, null]}}, "undoped_seebeck_coefficient_microvolt_per_K": {"600 K": -136, "900 K": -162}, "undoped_seebeck_coefficient_with_scattering_by_density_of_states_microvolt_per_K": {"600 K": 289, "900 K": 129}, "undoped_seebeck_coefficient_by_axis_microvolt_per_K": {"best conducting": {"600 K": -355, "900 K": -345}, "second": {"600 K": -266, "900 K": -156}, "third": {"600 K": 421, "900 K": null}}, "undoped_conductivity_over_relaxation_time_1e18_per_ohm_m_s": {"600 K": 0.00037, "900 K": 0.016}, "undoped_conductivity_over_relaxation_time_by_axis_1e18_per_ohm_m_s": {"best conducting": {"600 K": 0.00051, "900 K": 0.023}, "second": {"600 K": 0.00032, "900 K": 0.015}, "third": {"600 K": 0.00028, "900 K": 0.012}}, "undoped_carriers_of_each_sign_per_cm3": {"600 K": 4600000000000000.0, "900 K": 2.3e+17}, "fermi_level_below_the_valence_band_top_eV": {"300 K": [-0.07, -0.01, 0.1, 0.36], "600 K": [-0.2, -0.08, 0.07, 0.33], "900 K": [-0.35, -0.17, 0.02, 0.3]}, "conductivity_mass_in_electron_masses": {"300 K": [0.68, 0.68, 0.74, 1.5], "600 K": [0.77, 0.77, 0.84, 1.6], "900 K": [0.94, 0.95, 1.0, 1.8]}, "seebeck_mass_in_electron_masses": {"300 K": [0.69, 0.69, 0.67, 1.4], "600 K": [0.69, 0.69, 0.69, 1.2], "900 K": [0.75, 0.75, 0.78, 1.1]}, "highest_power_factor_over_relaxation_time_1e10_W_per_m_K2_s": {"300 K": 3.4, "600 K": null, "900 K": 14}, "doping_at_that_power_factor_per_cm3": {"300 K": 4e+19, "600 K": null, "900 K": 3e+20}, "seebeck_coefficient_at_that_power_factor_microvolt_per_K": {"300 K": 146, "600 K": null, "900 K": 136}, "with_a_coefficient_of_at_least_100_microvolt_per_K": {"highest_power_factor_over_relaxation_time_1e10_W_per_m_K2_s": {"600 K": 8.1}, "doping_at_that_power_factor_per_cm3": {"600 K": 1e+20}, "seebeck_coefficient_at_that_power_factor_microvolt_per_K": {"600 K": 153}}, "gap_of_these_bands_eV": 1.0}, "ground_state": {"method": "r²SCAN", "program": "dft", "energy_above_hull_meV_per_atom": 0, "magnetic_order": "none"}, "notes_on_the_results": {"notes": ["The undoped crystal's own electrons and holes change the coefficient by 10 μV/K or more up to 10¹⁸ per cm³ at 900 K, and the second set's often at heavier doping and lower temperature too. Those values hang on the gap, and on giving electrons and holes the same relaxation time. r²SCAN usually makes a gap too narrow. HSE06 gives these bands a gap of 1.37 eV.", "The bands have a gap of 1.00 eV, against a gap of 1.00 eV without spin–orbit coupling.", "The sums count the calculated bands' states within 1.2 eV of the band edges, with BoltzTraP2's limit on the Fermi function's argument (fd._FD_XMAX) set to 60. For the second set, our script finds the mean squared velocity at each energy in bins of 0.005 meV, on up to eight randomly shifted k-meshes.", "BoltzTraP2 interpolated the bands from 837 k-points that symmetry leaves distinct, and misses further points near the edges by about 2 meV. The crystal's lattice planes lie up to 17.5 Å apart, so each k-point near a band edge was put on a line of 16 across the zone, at right angles to those planes. As a check, the sums were repeated with lines of half as many, and with a Fourier series that is smoother from one line to the next, each time with other random shifts. That changes the given tables of Seebeck coefficients and conductivities by 5% or less, with a coefficient's size taken as at least 86 μV/K and at most 500. Any that it changes by over 5%, or doesn't give, is null, as is an axis's coefficient wherever its conductivity is. So is any mass or power factor that rests on one, or itself changes by over 10%, or whose best doping isn't settled.", "The undoped values hang on the gap, and the coefficient above all on the assumption that electrons and holes have the same relaxation time. At 600 and 900 K the two sets disagree even in its sign, so the bands alone don't settle it. At 600 K they hold only for a perfect crystal, since a real one's defects can outnumber so few carriers. At 300 K so few carriers cross the gap that they aren't given.", "The remaining notes are on the crystal's structure and ground state.", "At its size, the gap in r²SCAN is typically 20 to 40% too narrow, by our tests, and can be under half the real one."]}, "run_times": {"this_property": ["r²SCAN+SOC single point with band energies, 4 runs (36 atoms, 12 k-points): from 2.1 min (bands at 24 k-points) to 5.0 min (bands at 109 k-points) on 16 vCPUs (Intel Xeon), summing to 16 min.", "r²SCAN+SOC single point with band energies, 5 runs (36 atoms, 12 k-points): from 4.1 min to 6.3 min (both of those: bands at 109 k-points) on 16 vCPUs (Intel Xeon), summing to 26 min.", "BoltzTraP2, band interpolation and Boltzmann transport, 3 runs (36 atoms, 25 bands): from 15 s (434 irreducible k-points) to 44 s (837 irreducible k-points) on 4 vCPUs (AMD EPYC), summing to 90 s.", "Together these used 11 vCPU-hours."]}}